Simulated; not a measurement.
{"formula": "CaAcAgTe3", "space_group": "P2_1/m", "property": "point defect", "of": {"defect": "N on Te's site", "site": ["Te", "2e", 0.5739, 0.25, 0.3353]}, "method": {"name": "r²SCAN+rVV10 supercell at one k-point, searched from several starting structures in PBEsol, corrected for its size, and set against HSE06's band edges", "program": "VASP 6.6.1, with our DFT code for the band edges and the permittivity, and pydefect 0.10.1 for the correction", "known_error": "Twenty-four acceptors' levels were 0.26 eV from measured ones on average, and mostly too deep; formation energies were 0.5 eV off for Schottky and Frenkel pairs, nearly all in halides, and a like calculation of neutral oxygen vacancies was 0.8 eV off."}, "notes": ["N₂ is taken as no richer than at 1000 K and 1 bar, and all else is at 0 K.", "The remaining notes are on the crystal's structure and ground state.", "r²SCAN+rVV10 puts Cu's and Ag's filled d levels too high, so such a compound's gap is typically 0.6 to 1.1 eV too narrow, and can close.", "With spin–orbit coupling a gap in r²SCAN+rVV10 is usually too narrow, so it needn't be nearer the real one than the gap without."], "caution": "Some of these results are doubtful; see the notes after them.", "values": {"host_band_gap_eV": 1.48, "stable_charges": [1, -1], "transition_levels": [{"charges": "+1/-1", "above_valence_band_eV": 0.24, "below_conduction_band_eV": 1.24}], "formation_energy_with_fermi_level_at_valence_band_top_eV": {"+1": 3.59, "-1": 4.06}, "formation_energy_with_fermi_level_in_mid_gap_eV": 3.33, "growth_for_these_energies": {"favours_the_defect": "most", "chemical_potentials_from_elements_at_0_K_eV": {"N": -1.03, "Te": -0.52}, "in_equilibrium_with": ["the phases into which the crystal would decompose, in its place", "N₂ gas at 1000 K and 1 bar", "solid AcTe₂ (structure by analogy)", "solid Ac₂Te₃ (structure by analogy)"]}}, "structure": {"cell": {"a": 9.079, "b": 4.47, "c": 9.881, "beta": 103.24}, "sites": [["Ag", "2e", 0.0786, 0.25, 0.0779], ["Ca", "2e", 0.6677, 0.25, 0.6609], ["Ac", "2e", 0.1873, 0.25, 0.7414], ["Te", "2e", 0.093, 0.25, 0.3696], ["Te", "2e", 0.5739, 0.25, 0.3353], ["Te", "2e", 0.7505, 0.25, 0.9899]], "relaxed_in": "r²SCAN+rVV10", "starting_structure": "a calculated one from the Alexandria database"}, "ground_state": {"method": "r²SCAN+rVV10", "program": "our DFT code", "energy_above_hull_meV_per_atom": 21, "magnetic_order": "none"}, "notes_on_the_results": {"notes": ["Charges from +1 to −1 were calculated, in a supercell of 48 atoms whose images lie 11.8 Å apart. There, at one mean-value k-point, away from Γ, VASP relaxed twelve defect structures with PBEsol, and then, with r²SCAN+rVV10, the best at each charge that the defect held. A relaxation stops, often at its first step in the second functional, once it is predicted to gain under 4 meV more in the first or 8 meV in the second, and that gain is counted. One that runs out of steps may have up to 50 meV left. The size correction (after Kumagai and Oba) uses a static permittivity of 12.0 to 15.8 by axis. Of three sites it is on the one that is lowest at a charge of −1, by 0.33 and 0.41 eV in PBEsol. Its other charges were started only there, and on another site its levels may differ.", "Aligned by the mean electrostatic potential, HSE06's valence-band top lies 0.26 eV below r²SCAN+rVV10's, and its conduction-band bottom 0.08 eV above r²SCAN+rVV10's, whose gap is 1.13 eV with the supercell's settings. These values leave out spin–orbit coupling, which narrows the ground state's gap by 0.21 eV. Unless it is said below, a deep level stays put while those edges move, so its depth changes by that edge's shift.", "The level (+1/−1) takes more than one electron at once (negative U), and there the charge 0 lies 0.19 eV higher with its hole self-trapped (and its self-interaction taken out).", "At a charge of −1, it has 1 Ca at 2.29 Å and 2 Ac at 2.35 Å, where Te had 3 Ca at 3.14 Å and 2 Ac at 3.32 Å (of which 2 Ca are now 3.95 Å away), and lies 0.9 Å off the site, and one Ca atom has moved 0.8 Å towards the defect's site. At a charge of +1, it has 1 Te at 2.05 Å and 2 Ac at 2.40 Å, where Te had 3 Ca at 3.14 Å and 2 Ac at 3.32 Å (of which 3 Ca are now 4.69 to 5.06 Å away), and lies 2.1 Å off the site.", "These energies put the crystal 21 meV per atom above its competing phases of other formulas, which is within the functional's error, so it is taken as level with them, which narrows the chemical potentials' range or fixes them.", "These further numbers aren't settled. The distortion that traps the hole costs 0.44 eV, so that its light would peak at 0.99 eV.", "With the Fermi level at the valence-band top, the formation energy is 4.02 eV at a charge of 0. By these runs that charge is never stable.", "At a charge of +1 it has moved so far that it is really an interstitial beside a vacancy. Only the nearest neighbours are listed, so longer bonds may be left out."]}, "run_times": {"this_property": ["Our DFT code, r²SCAN single point, 2 runs (12 atoms): 26 s (30 k-points) and 66 s (100 k-points) on 4 vCPUs (Intel Xeon).", "Our DFT code, r²SCAN single point with band energies (12 atoms, 30 k-points, bands at 68 k-points): 12 s on 16 vCPUs (AMD EPYC).", "Our DFT code, r²SCAN single point with band energies, 3 runs (12 atoms): from 30 s (30 k-points, bands at 20 k-points) to 34 s (48 k-points, bands at 4 k-points) on 4 vCPUs (Intel Xeon), summing to 98 s.", "Our DFT code, HSE06 single point with band energies (12 atoms, 30 k-points, bands at 3 k-points): 2.8 min on 32 vCPUs (Intel Xeon).", "Our DFT code, r²SCAN DFPT Γ-point phonons, permittivity and Born charges with their ground state (12 atoms, 72 k-points, 192-point k-mesh for the field's response in a reduced basis): 14 min on 16 vCPUs (AMD EPYC).", "pydefect, finite-size charge corrections, 14 runs: 2 to 4 s each on 4 vCPUs (Intel Xeon), summing to 43 s.", "Its runs, timed or not, include those on the perfect crystal, and any on an element, but not those behind its hull of competing phases."]}}